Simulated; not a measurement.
{"formula": "V2RuPt", "space_group": "Cmmm", "property": "magnetic moments under pressure", "method": {"name": "r²SCAN, from cells of slightly less and more volume with the shape and atoms relaxed, at 0 K", "program": "dft", "known_error": "In our tests of r²SCAN on three strongly magnetic metals, the net moment's fall with pressure was within 12% of the measured one in two of them, but three times too small in YFe₂, and in 29 crystals whose d ln m/d ln V was 1 or more, another meta-GGA found no magnetic order in half, and typically differed by a factor of two in the rest."}, "notes": ["The values leave out spin–orbit coupling.", "The remaining notes are on the crystal's structure and ground state.", "r²SCAN can give a metal moments that are too large, or that the real one lacks, and can choose the wrong order."], "values": {"log_moment_slope_with_log_volume": 6.53, "hydrostatic_bulk_modulus_GPa": 244}, "structure": {"cell": {"a": 7.16, "b": 7.79, "c": 3.958}, "sites": [["V", "2a", 0, 0, 0], ["V", "2b", 0.5, 0, 0], ["V", "4j", 0, 0.2111, 0.5], ["Ru", "4h", 0.2812, 0, 0.5], ["Pt", "4e", 0.25, 0.25, 0]], "relaxed_in": "r²SCAN", "starting_structure": "a calculated one from the Open Quantum Materials Database"}, "ground_state": {"method": "r²SCAN", "program": "dft", "energy_above_hull_meV_per_atom": 41, "magnetic_order": "antiferromagnetic"}, "notes_on_the_results": {"notes": ["With 2% less and more volume (steps of 0.02 in ln V), and the shape and atoms relaxed, in the same magnetic order, the pressure changes by +5.10 and −4.65 GPa, which is a bulk modulus of 244 GPa. Each 1% of volume changes a by 0.28%, b by 0.37% and c by 0.35%.", "The integral of the spin density's size, which is 0.30 μB per atom, changes by −13.68% when squeezed and by +12.44% when stretched, so d ln m/d ln V is 6.53."]}, "run_times": {"this_property": ["r²SCAN relaxation in a fixed cell, 6 runs (8 atoms, 784 k-points, spin-polarised): from 34 s (2 steps) to 61 s (4 steps) on 16 vCPUs (AMD EPYC), summing to 4.6 min."]}}